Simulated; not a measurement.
{"formula": "InIBr4", "space_group": "C2/c", "property": "band gap", "method": {"name": "HSE06, without phonons or spin–orbit coupling, but for the values that name the coupling", "program": "dft", "known_error": "In our tests on 31 oxides and halides of Zn, Cd, Ga, In, Ge, Sn or Sb, HSE06's gap was nearly always narrower than the measured one, by 0.55 eV on average."}, "notes": ["HSE06's band edges were sought on its k-mesh, at points where the ground state's bands lie at or near their edges, and where its own levels pointed to a narrower gap. So a place that symmetry doesn't fix is usually taken from those bands, and is only rough.", "The change that spin–orbit coupling makes to the gap is from HSE06 made self-consistent with it.", "Coordinates of k are in the reciprocal axes of the conventional cell."], "values": {"band_gap_eV": 2.97, "gap_type": "indirect", "valence_top_at": "near k = (0.06, 1, 0.26)", "conduction_bottom_at": "near k = (0.43, 0, 0.08)", "least_direct_gap_eV": 3.15, "least_direct_gap_at": "near k = (0.5, 0.06, 0.43)", "band_gap_with_spin_orbit_eV": 2.83, "least_direct_gap_with_spin_orbit_eV": 3.01}, "structure": {"cell": {"a": 8.067, "b": 17.681, "c": 6.705, "beta": 97.66}, "sites": [["In", "4e", 0, 0.0524, 0.25], ["I", "4e", 0, 0.6559, 0.25], ["Br", "8f", 0.1718, 0.165, 0.1002], ["Br", "8f", 0.199, 0.0507, 0.6044]], "relaxed_in": "r²SCAN+rVV10", "starting_structure": "a calculated one from the Alexandria database"}, "ground_state": {"method": "r²SCAN+rVV10", "program": "dft", "energy_above_hull_meV_per_atom": 56, "band_gap_eV": 2.25, "band_gap_with_spin_orbit_eV": 2.12, "magnetic_order": "none"}, "run_times": {"this_property": ["HSE06 single point with band energies, 2 runs (12 atoms): 19 s (12 k-points, bands at 3 k-points) and 40 s (24 k-points, bands at 7 k-points) on 16 vCPUs (Intel Xeon).", "HSE06+SOC single point with band energies (12 atoms, 12 k-points, bands at 3 k-points): 1.7 min on 32 vCPUs (Intel Xeon).", "Together these used 71 vCPU-minutes."]}}